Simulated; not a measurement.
{"formula": "Ni5SnGe", "space_group": "P4/mmm", "property": "Mössbauer parameters", "of": {"nucleus": "119Sn"}, "method": {"name": "r²SCAN", "program": "dft", "known_error": "In our tests its isomer shifts missed 27 measured ones by 0.12 mm/s on average, and its splittings were typically a quarter off, and too large for tin(II)."}, "notes": ["The parameters are for atoms at rest. Velocities are for the γ ray of 23.87 keV. The splitting has the sign of eQVzz, for the excited level's tabulated quadrupole moment Q of −132 mb (Stone, IAEA, INDC(NDS)-0833, 2021).", "The isomer shift is against CaSnO₃ or SnO₂, from the density at the nucleus by a straight line that is fitted to the measured shifts of 27 sites. How well it ranks similar crystals hasn't been tested.", "Spin–orbit coupling is left out, which can move the gradients at and beside Sn. In our tests it moved some heavy elements' by next to nothing, and Bi's in Bi₂Se₃ by over half."], "structure": {"cell": {"a": 3.731, "c": 6.42}, "sites": [["Ni", "1a", 0, 0, 0], ["Ni", "4i", 0, 0.5, 0.2824], ["Sn", "1c", 0.5, 0.5, 0], ["Ge", "1b", 0, 0, 0.5]], "relaxed_in": "r²SCAN", "starting_structure": "a calculated one from the Alexandria database"}, "values": {"sites": {"Sn": {"isomer_shift_mm_per_s": 1.31, "quadrupole_splitting_mm_per_s": 0.27, "Vzz_1e21_V_per_m2": -3.28, "asymmetry": 0, "Vzz_axis": "along c"}}}, "ground_state": {"method": "r²SCAN", "program": "dft", "energy_above_hull_meV_per_atom": 57, "magnetic_order": "none"}, "notes_on_the_results": {"notes": ["By Löwdin's projections, Sn's valence shell holds 1.44 s and 3.10 p electrons, of which the p orbital along the axis of Vzz holds 1.07 electrons, and the two across it 1.01 each on average. These counts move charge from anions to cations, so they compare only between sites with like neighbours, and to about 0.03 electron. In our tests an imbalance of under 0.2 electron followed the gradient poorly. In a few test crystals an s electron was worth about +3.6 mm/s of shift, and a p electron −0.4."]}, "run_times": {"this_property": ["r²SCAN single point with electric field gradients (7 atoms, 4,356 k-points): 16 s on 16 vCPUs (AMD EPYC).", "r²SCAN single point with electric field gradients (7 atoms, 2,016 k-points): 20 s on 4 vCPUs (AMD EPYC).", "r²SCAN single point (7 atoms, 968 k-points): 19 s on 4 vCPUs (AMD EPYC).", "Together these used 6.9 vCPU-minutes."]}}